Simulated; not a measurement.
{"formula": "Sc6SeO12", "space_group": "R-3", "property": "band gap under pressure", "method": {"name": "r²SCAN, from cells of slightly less and more volume with the shape and atoms relaxed, at 0 K", "program": "dft", "known_error": "In our tests of r²SCAN on nine mostly stiff crystals without moments, the gap's dE/d ln V was on average 1.0 eV from the measured one and its dE/dP 7 meV per GPa, though a soft crystal's error per GPa can be many times that."}, "notes": ["The remaining notes are on the crystal's structure and ground state.", "The gap in r²SCAN is typically 20 to 30% too narrow, by our tests."], "caution": "Some of these results are doubtful; see the notes after them.", "structure": {"cell": {"a": 9.091, "c": 8.712}, "sites": [["Sc", "18f", 0.0406, 0.2545, 0.6417], ["Se", "3a", 0, 0, 0], ["O", "18f", 0.0283, 0.2225, 0.3993], ["O", "18f", 0.0399, 0.1841, 0.8875]], "relaxed_in": "r²SCAN", "starting_structure": "a calculated one from the Alexandria database"}, "values": {"gap_slope_with_pressure_meV_per_GPa": null, "gap_slope_with_log_volume_eV": null, "least_direct_gap_slope_with_log_volume_eV": -4.06, "hydrostatic_bulk_modulus_GPa": 184}, "ground_state": {"method": "r²SCAN", "program": "dft", "energy_above_hull_meV_per_atom": 2, "band_gap_eV": 3.35, "magnetic_order": "none"}, "notes_on_the_results": {"notes": ["With 2% less and more volume (steps of 0.02 in ln V), and the shape and atoms relaxed, the pressure changes by +3.85 and −3.53 GPa, which is a bulk modulus of 184 GPa. Each 1% of volume changes a by 0.32% and c by 0.36%.", "The r²SCAN gap changes by +92 meV when squeezed and by −106 meV when stretched. Those make no single slope, as the top of the valence bands moves to another k-point when stretched. The squeezed side alone gives a dE/d ln V of −4.62 eV and the stretched side −5.29, and neither counts as a result.", "The least direct gap changes by +83 meV when squeezed and by −79 meV when stretched, so its dE/d ln V is −4.06 eV and its dE/dP is 22.0 meV per GPa."]}, "run_times": {"this_property": ["r²SCAN relaxation in a fixed cell, 5 runs (19 atoms, 176 k-points): from 7 s (1 step) to 18 s (5 steps) on 16 vCPUs (AMD EPYC), summing to 67 s.", "r²SCAN single point with band energies, 3 runs (19 atoms, 54 k-points, bands at 41 k-points): 13 to 17 s each on 4 vCPUs (AMD EPYC), summing to 46 s.", "Together these used 21 vCPU-minutes."]}}